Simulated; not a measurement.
{"formula": "Ag7S2BrCl2", "space_group": "Imm2", "property": "refractive index and optical absorption", "method": {"name": "r²SCAN by independent particles, moved to HSE06's gap, without excitons, local fields, phonons or spin–orbit coupling", "program": "dft", "known_error": "In our tests on 54 crystals with direct gaps over 1.2 eV, it missed the refractive index measured below the gap by 3% on average, while Abbe numbers were about a quarter too high, and absorption near the edge was often only half the measured."}, "notes": ["The onsets share the error of HSE06's gap. In our tests on 80 compounds of Cu or Ag, HSE06 missed the measured gap by 0.35 eV on average, and was usually too narrow.", "Coordinates of k are in the reciprocal axes of the conventional cell.", "The remaining notes are on the crystal's structure and ground state.", "r²SCAN puts Cu's and Ag's filled d levels too high, so such a compound's gap is typically 0.6 to 1.1 eV too narrow, and can close."], "structure": {"cell": {"a": 4.611, "b": 23.458, "c": 5.221}, "sites": [["Ag", "2a", 0, 0, 0], ["Ag", "4d", 0, 0.0983, 0.4497], ["Ag", "4d", 0, 0.217, 0.951], ["Ag", "4d", 0, 0.4206, 0.3283], ["S", "4d", 0, 0.1045, 0.9517], ["Br", "2b", 0, 0.5, 0.907], ["Cl", "4d", 0, 0.2199, 0.4509]], "relaxed_in": "r²SCAN", "starting_structure": "a calculated one from the Alexandria database"}, "values": {"refractive_index_at_long_wavelengths": 2.3, "electronic_permittivity": 5.28, "refractive_index_at_589_nm": 2.46, "refractive_index_at_589_nm_by_polarisation": {"along a": 2.42, "along b": 2.46, "along c": 2.51}, "birefringence_at_long_wavelengths": 0.084, "birefringence_at_589_nm": 0.086, "abbe_number": null, "onset_of_direct_absorption_at_1_per_μm_eV": 2.47, "onset_above_band_gap_eV": 0.89, "onset_of_direct_absorption_at_10_per_μm_eV": 3.47, "direct_absorption_at_589_nm_per_μm": 0, "efficiency_of_an_ideal_solar_cell_0.5_μm_thick_by_direct_absorption_percent": 7.8}, "ground_state": {"method": "r²SCAN", "program": "dft", "energy_above_hull_meV_per_atom": 63, "magnetic_order": "none"}, "notes_on_the_results": {"notes": ["Every transition is moved up by 0.76 eV, which makes the least direct gap 2.35 eV, as in HSE06. The band gap in HSE06 is 1.58 eV, and without phonons nothing is absorbed between the two.", "The transition across r²SCAN's least direct gap, at a point near k = (0.03, 0, 0), is weak: its Kane energy 2|p|²/m is 0.50 eV, as a mean over polarisations (0.00 along a, 1.5 along b and 0.00 along c). The first transition at that point whose mean Kane energy is 1 eV or more lies 0.17 eV higher.", "Some polarisation reaches 1 per μm at 2.36 eV, and at 2.88 eV all of them do, a spread of 0.52 eV. By axis, it is first reached at 2.50 eV along a, 2.36 eV along b and 2.88 eV along c.", "Up to 9 eV, the mean ε₂, smoothed by 0.1 eV, has peaks of 5.5 at 4.4 eV, 5.8 at 5.8 eV and 5.4 at 7.9 eV.", "The mean index rises by 0.1752 from 656 to 486 nm, for an Abbe number of 8.4, which doesn't count, since the crystal absorbs at or near those wavelengths.", "Sunlight (AM1.5G) offers 26.2 mA/cm² above the band gap of 1.58 eV, of which a film 500 nm thick on a mirror, with no reflection at its front, absorbs 6.8 by direct transitions. With only the radiative loss of a perfect absorber with that gap, a film's efficiency would be 7.8%. With so indirect a gap a real film also absorbs with a phonon's help, as silicon does, and could be far more efficient."]}, "run_times": {"this_property": ["HSE06 single point with band energies (12 atoms, 64 k-points, bands at 3 k-points): 70 s on 16 vCPUs (Intel Xeon).", "r²SCAN single point with independent-particle optics (12 atoms, 128 k-points, 64-point k-mesh for the optics, 136 bands, k·p interpolation between the k-points): 4.4 min on 4 vCPUs (Intel Xeon).", "r²SCAN single point with independent-particle optics (12 atoms, 128 k-points, 1 k-point for the optics, 21 empty bands): 64 s on 4 vCPUs (Intel Xeon).", "Together these used 40 vCPU-minutes."]}}